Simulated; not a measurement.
{"formula": "V4SiTe4S4", "space_group": "F-43m", "property": "piezoelectric response", "method": {"name": "r²SCAN, from the Berry phases and stresses of strained cells, the Born charges and the vibrations at Γ, at 0 K, with those charges from Berry phases, and with the electronic permittivity in PBEsol+U (U = 2.4 eV on V), in its magnetic order and averaged over that order's domains", "program": "dft", "known_error": "In our tests of r²SCAN on three crystals like wurtzite, d₃₃ was 2 to 20% from the measured one, and a soft crystal's coefficients, or those whose electrons' and atoms' parts largely cancel, can be much further off; none of those tests was on a magnet."}, "notes": ["The coefficients are the independent ones of one structural domain, in Voigt's notation, with x along a and y in the plane of a and b. e is for a held strain, and d for a free crystal. Both change sign in the inverted crystal.", "The values leave out spin–orbit coupling.", "The remaining notes are on the crystal's structure and ground state.", "r²SCAN can choose the wrong magnetic order, or give one to a crystal that really has none."], "caution": "Some of these results are doubtful; see the notes after them.", "structure": {"cell": {"a": 10.699}, "sites": [["V", "16e", 0.4022, 0.4022, 0.4022], ["Si", "4a", 0, 0, 0], ["Te", "16e", 0.1349, 0.1349, 0.1349], ["S", "16e", 0.6168, 0.6168, 0.6168]], "relaxed_in": "r²SCAN", "starting_structure": "a calculated one, made by putting other elements into a structure from the Materials Project or the Crystallography Open Database and relaxing it with the learned potential PET-OMat"}, "values": {"largest_longitudinal_e_C_per_m2": 0.03, "largest_longitudinal_d_pC_per_N": 0.4, "largest_shear_d_pC_per_N": 0.8, "size_of_hydrostatic_d_pC_per_N": 0.0, "largest_longitudinal_g_mV_m_per_N": 3.4, "largest_thickness_coupling_k2_percent": 0.0, "largest_shear_thickness_coupling_k2_percent": 0.0, "largest_clamped_film_e31f_C_per_m2": 0.03, "largest_harvesting_figure_GPa": 0.01, "e_C_per_m2": {"e14": -0.03}, "d_pC_per_N": {"d14": -0.8}, "elastic_constants_GPa": {"C11": 70.2, "C12": 26.8, "C44": 37.5}}, "ground_state": {"method": "r²SCAN", "program": "dft", "energy_above_hull_meV_per_atom": 69, "magnetic_order": "antiferromagnetic", "kind_of_order_is_decided_in_this_method": false}, "notes_on_the_results": {"notes": ["Perturbation theory here doesn't take r²SCAN with spin, so the electronic permittivity, on which k² and g rest in part, is PBEsol+U's. HSE06 gave no electronic permittivity. The electrons, or their response, did not reach self-consistency. So PBEsol stood in for HSE06, with a U of 2.4 eV on V. In our tests PBEsol+U's value was 8 to 34% above HSE06's in seven magnets, and 81% in one with a narrow gap, so it doesn't compare well with another crystal's in HSE06.", "The longitudinal e is largest in size along [111], at −0.03 C/m². Of that, −0.17 comes from the electrons with the atoms held, and +0.14 from the atoms' shifts, to which the vibration at 361 cm⁻¹ (85% Si and 11% Te, by kinetic energy) gives +0.13.", "A plate's most nearly longitudinal thickness vibration has a coupling k² of under 0.1%, however the plate is cut. A shear thickness vibration's k² is under 0.1% in any cut.", "In a film that its substrate holds in the plane, the transverse coefficient e₃₁,f, which is the charge on its faces for a stretch in the plane, is up to 0.03 C/m² in size, with the film's normal along [001]. The harvesting figure e₃₁,f²/ε is under 0.1 GPa.", "In size, the largest longitudinal d is 0.4 pC/N, along [111]. The largest voltage coefficient g of a plate with electrodes on its faces, which is d over the free crystal's permittivity, both along its normal, is 3.4 mV m/N, along [111]. The largest shear coefficient of any cut is 0.8 pC/N in size, with the field along [001], and the shear in the plane normal to the field. The crystal isn't polar, so an equal pressure on all sides gives no polarisation.", "No total e here reaches 0.1 C/m², and two programs' values can differ by 0.02 C/m², so e and the figures that follow from it are rough.", "For comparison, the crystal was relaxed again and calculated wholly in PBEsol, with a U of 2.4 eV on V. Its volume there is 1.2% smaller, and its space group is C222_1. Its gap on the k-mesh is then 0.37 eV. That gives a largest longitudinal e of 0.01 C/m² and d of 0.1 pC/N. That relaxation, and any run in PBEsol with phonons or Berry phases, count in this record's times, but not in its values.", "The remaining notes are on the crystal's structure and ground state.", "The magnetic order is undecided, since the states that were compared may fill their orbitals differently.", "In its magnetic order, a distortion strains the crystal by up to 1.0% and shifts atoms by up to 0.02 Å, which is averaged out in the structure that is given.", "Without a U, the gap in r²SCAN of a compound with moments on an open d shell can be several times too narrow."]}, "run_times": {"this_property": ["r²SCAN finite-difference Γ-point phonons with their ground state (26 atoms, 64 k-points, spin-polarised): 24 min on 16 vCPUs (Intel Xeon).", "r²SCAN single point with Berry-phase polarisation, 20 runs (26 atoms, spin-polarised): from 37 s to 5.5 min (both of those: 100 k-points) on 16 vCPUs, summing to 45 min.", "HSE06 single point (26 atoms, 18 k-points, spin-polarised): 64 s on 16 vCPUs (AMD EPYC).", "HSE06 DFPT permittivity and Born charges with their ground state, stopped by an error, 2 runs (26 atoms, 18 k-points, spin-polarised): 18 to 22 min each on 32 vCPUs (Intel Xeon).", "PBEsol+U single point, 9 runs (26 atoms, 3×3×3 k-mesh, spin-polarised): 19 to 86 s each on 4 vCPUs (AMD EPYC), summing to 8.3 min.", "PBEsol+U single point, 3 runs (26 atoms, spin-polarised): from 29 s (3×3×3 k-mesh) to 78 s (64 k-points) on 16 vCPUs, summing to 2.3 min.", "PBEsol+U search for the lowest filling of the orbitals, 2 runs (26 atoms, 4 k-points, spin-polarised, light settings): 2.0 to 6.5 min each on 4 vCPUs (AMD EPYC).", "PBEsol+U single point with band energies, 5 runs (26 atoms, spin-polarised): from 40 s (72 k-points, bands at 5 k-points) to 4.2 min (64 k-points, bands at 130 k-points) on 16 vCPUs, summing to 8.5 min.", "PBEsol+U DFPT permittivity and Born charges with their ground state (26 atoms, 64 k-points, further k-points of its own for the field's response, spin-polarised): 28 min on 16 vCPUs (Intel Xeon).", "PBEsol+U relaxation, 4 runs (26 atoms, spin-polarised): from 63 s (72 k-points, 2 steps) to 80 s (32 k-points, 5 steps) on 16 vCPUs (AMD EPYC), summing to 4.9 min.", "PBEsol+U DFPT Γ-point phonons, permittivity and Born charges with their ground state (26 atoms, 72 k-points, further k-points of its own for the field's response, spin-polarised): 72 min on 16 vCPUs (Intel Xeon).", "PBEsol+U single point with Berry-phase polarisation, 7 runs (26 atoms, 180 k-points, spin-polarised): 3.4 to 5.7 min each on 16 vCPUs (Intel Xeon), summing to 31 min.", "Together these used 80 vCPU-hours."]}}